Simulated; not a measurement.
{"material": "amorphous SiO₂/largely crystalline HfO₂ with an oxide layer of 75% Po and 25% Ga", "family": "dipole layers between amorphous silica and largely crystalline hafnia", "design": {"dopant": "Po", "codopant": "Ga", "share": 25}, "added_cations_1e14_per_cm2": {"Ga": 1.81, "Po": 5.44}, "method": "Learned potentials made this structure. NEP89 quenched the two films, and PET-MAD relaxed them, and then, with every mass set to 25 u, melted the middle of the stack at 5000 K, held it at 3200 K for 4.5 ps, cooled it to 1400 K in 9 ps and then to 100 K, and relaxed it. r²SCAN at 500 eV (PAW, Γ point, dipole correction) then relaxed it for up to 12 steps, towards 0.12 eV/Å. Atoms tagged 0 stayed where the potentials put them, and those tagged 2 moved as one body. The undoped stacks' and crystalline oxides' values were calculated beforehand in the DFT code, with the same PAW files. A threshold shift is the vacuum step of a blank, which is the same stack with a layer of HfO₂, less this stack's.", "check_against_measurements": "This method missed its check: for six elements, differences between mean shifts were 0.32 V off, where 0.25 was allowed and predicting no change gives 0.44. That supports a large change's direction, and not its size. The other quantities are unchecked. No measured shift was compared for Ga. No measured shift was compared for Po.", "limits": "There is no silicon channel, gate metal or fixed charge, and the layer was put at the interface by hand. The potentials have no explicit long-range electrostatics. PET-MAD's energies favour large dipoles more than r²SCAN's do, so it probably exaggerates differences between layers. The slab's free faces can set its gap. The melt's height is fixed by an assumed volume for each oxide, which the added thickness mostly repeats.", "note": "This is one small glass. Its step scatters from glass to glass by 0.6 to 1.2 V, depending on the layer, so only the mean of many is a prediction. A state's shares are as the DFT code divides it among the atoms, and another division would give other shares.", "zero_of_the_shifts": "The blank only adds HfO₂ to HfO₂, which should shift nothing, yet its vacuum step lies 0.26 ± 0.05 V from that of the stack with no layer, for an unknown cause. So the zero of these shifts is unsure by about that much, and those from the blank were mostly more negative than the measured ones.", "threshold_shift_of_all_cells_V": {"mean": -0.705, "standard_error": 0.066, "cells": 123, "mean_from_the_stack_with_no_layer": -0.446}, "r2SCAN": {"vacuum_step_hafnia_less_silica_eV": -1.236, "slab_gap_eV": 3.86, "highest_filled_state_shares": {"O": 0.9, "Si": 0.02, "Hf": 0.01, "Po": 0.07, "Ga": 0.01}, "lowest_empty_state_shares": {"O": 0.47, "Si": 0.03, "Hf": 0.02, "Po": 0.48, "Ga": 0.0}, "threshold_shift_V": -0.594, "largest_force_left_eV_per_angstrom": 0.16, "dopants": {"Ga": {"effective_coordination_number": 3.93, "oxygen_bond_angstrom": 1.832, "share_of_its_oxygens_on_Si": 0.25, "share_of_its_oxygens_on_Hf": 0.5}, "Po": {"effective_coordination_number": 3.72, "oxygen_bond_angstrom": 2.089, "share_of_its_oxygens_on_Si": 0.5, "share_of_its_oxygens_on_Hf": 0.35}}, "Si_O_Si_bridges": 40, "oxygens_on_one_Si": 16, "O_O_bonds": 0}, "structure_from_the_learned_potentials": {"cell_angstrom": [10.5, 10.5, 29.0], "elements": "O O Si O O Si O O O O Si Si O Si O O Si Si Si O Si O O O Si Si O O O O Si Si O O O O Si O O O O O Si O Si Si O Si O O O O Si O O O O O O O O Si O Si Si Si O O Si O O O O O Hf O O O O O O Hf Hf Hf Hf O Hf Hf O O O O O O O Hf O Hf O O O O O O Hf O Hf Hf O O Hf O Hf O O O O O Hf Hf Hf O O Hf O O O Hf O O O Hf Hf O O Hf O O O O Hf Hf O O Po Ga O O O O Po O O Ga Po O O O Po O O Po O O Po O O", "tags": "10011100110111100111001010010100011010000001010000110001011001111111010121122121211112211111222221211221122211222122111111112222111221221211222211111111111111111111111", "positions_angstrom": [[1.406, 6.992, 9.86], [4.109, 6.675, 7.198], [1.584, 4.051, 7.721], [9.312, 1.2, 9.791], [4.76, 9.031, 11.962], [2.146, 5.609, 10.23], [2.352, 7.379, 5.445], [8.678, 5.124, 7.338], [4.617, 2.979, 9.178], [8.64, 3.642, 9.404], [1.629, 8.667, 6.165], [5.414, 8.386, 13.317], [4.592, 0.525, 10.187], [1.451, 8.547, 9.417], [8.389, 7.602, 12.125], [1.655, 8.47, 7.792], [7.398, 9.168, 8.254], [3.754, 9.996, 11.149], [9.254, 10.175, 10.312], [5.997, 3.207, 13.725], [3.836, 0.393, 6.023], [2.869, 3.189, 7.253], [0.062, 9.312, 9.866], [0.127, 3.354, 7.557], [8.364, 10.035, 16.62], [7.943, 5.652, 5.974], [7.91, 9.407, 5.154], [5.719, 6.818, 12.897], [6.96, 10.434, 7.334], [2.744, 9.222, 10.126], [5.672, 6.67, 7.618], [6.789, 10.482, 5.713], [5.194, 10.15, 5.473], [2.311, 1.637, 9.593], [7.048, 5.698, 16.708], [5.534, 3.272, 6.379], [9.087, 1.952, 15.192], [0.074, 8.82, 5.677], [6.182, 8.06, 8.314], [6.534, 6.389, 6.286], [7.602, 4.289, 5.102], [2.514, 9.981, 5.771], [3.943, 3.288, 6.024], [2.969, 0.389, 12.282], [9.007, 8.393, 5.88], [8.318, 9.062, 12.796], [3.984, 0.674, 7.628], [2.973, 6.073, 6.192], [8.116, 2.613, 7.005], [3.692, 1.853, 5.269], [8.254, 0.565, 15.388], [1.576, 4.375, 9.326], [9.042, 3.619, 7.853], [3.614, 4.779, 5.37], [7.008, 1.477, 5.069], [3.716, 5.553, 9.81], [8.846, 6.849, 5.327], [5.709, 4.462, 11.062], [0.471, 0.701, 12.032], [8.65, 8.45, 7.478], [5.913, 5.393, 8.586], [3.888, 1.492, 9.072], [8.684, 10.264, 11.828], [8.996, 2.588, 10.588], [7.421, 3.314, 12.989], [4.964, 4.516, 9.64], [6.874, 9.138, 13.565], [9.633, 9.029, 13.808], [7.038, 2.917, 5.839], [7.901, 9.5, 9.698], [1.665, 5.462, 6.943], [7.7, 2.568, 11.551], [0.581, 5.955, 23.925], [4.221, 2.482, 20.269], [2.788, 4.265, 19.718], [8.221, 7.696, 21.916], [5.501, 0.701, 22.111], [2.826, 2.667, 16.097], [8.266, 2.444, 23.87], [4.204, 9.313, 20.217], [0.576, 2.455, 23.93], [5.61, 9.289, 18.564], [2.894, 7.618, 19.675], [3.202, 7.43, 15.886], [5.524, 5.885, 18.032], [0.574, 9.458, 23.931], [6.973, 4.195, 23.498], [8.34, 7.879, 19.846], [1.601, 4.531, 18.017], [4.184, 4.238, 18.326], [1.693, 8.862, 15.783], [1.776, 7.325, 17.782], [8.221, 4.193, 21.912], [8.265, 9.441, 23.876], [5.5, 4.2, 22.108], [1.723, 7.706, 23.502], [0.251, 0.703, 22.114], [2.878, 0.594, 19.578], [2.971, 7.712, 21.915], [4.569, 0.641, 18.382], [9.542, 9.483, 20.383], [8.221, 0.692, 21.918], [5.5, 7.704, 22.11], [4.174, 6.026, 20.167], [5.384, 2.605, 18.543], [0.248, 7.705, 22.115], [4.385, 2.451, 22.397], [6.972, 7.696, 23.501], [6.615, 7.386, 18.955], [7.094, 9.707, 19.824], [1.721, 0.705, 23.505], [8.27, 5.94, 23.871], [9.636, 2.45, 22.399], [10.322, 6.185, 13.708], [5.824, 2.449, 23.925], [3.017, 9.457, 23.875], [9.501, 2.382, 20.327], [1.748, 9.346, 19.461], [8.246, 3.945, 19.863], [0.707, 9.147, 17.569], [0.24, 5.954, 18.51], [9.413, 4.371, 18.36], [7.19, 2.075, 19.265], [8.548, 0.65, 19.768], [2.972, 4.204, 21.912], [3.022, 5.956, 23.866], [3.019, 2.459, 23.874], [9.638, 5.95, 22.399], [9.84, 7.794, 18.527], [4.452, 5.732, 16.239], [9.168, 5.947, 20.258], [9.634, 9.452, 22.402], [6.97, 0.696, 23.502], [4.279, 7.786, 17.921], [5.828, 5.949, 23.922], [4.389, 5.952, 22.393], [1.9, 2.382, 19.354], [0.25, 4.2, 22.114], [4.478, 8.396, 14.628], [1.678, 8.29, 12.627], [1.726, 4.203, 23.5], [4.384, 9.453, 22.4], [5.823, 9.449, 23.928], [2.971, 0.71, 21.918], [4.431, 3.83, 15.202], [1.516, 6.494, 13.127], [9.268, 0.139, 17.885], [8.683, 2.893, 16.429], [1.726, 0.49, 17.689], [0.178, 1.597, 15.245], [1.211, 9.944, 13.624], [9.424, 8.808, 16.281], [1.568, 6.026, 20.066], [8.466, 4.624, 16.767], [1.141, 2.472, 17.181], [2.503, 6.192, 14.608], [6.515, 4.45, 19.102], [1.953, 5.321, 11.797], [6.973, 6.149, 11.431], [5.602, 2.942, 16.542], [6.889, 9.582, 17.048], [9.05, 7.07, 14.907], [9.869, 5.878, 16.396], [8.653, 2.72, 13.857], [1.707, 2.216, 11.514], [10.37, 3.119, 11.259], [7.829, 4.92, 12.774]]}, "structure_after_r2SCAN": {"cell_angstrom": [10.5, 10.5, 29.0], "elements": "O O Si O O Si O O O O Si Si O Si O O Si Si Si O Si O O O Si Si O O O O Si Si O O O O Si O O O O O Si O Si Si O Si O O O O Si O O O O O O O O Si O Si Si Si O O Si O O O O O Hf O O O O O O Hf Hf Hf Hf O Hf Hf O O O O O O O Hf O Hf O O O O O O Hf O Hf Hf O O Hf O Hf O O O O O Hf Hf Hf O O Hf O O O Hf O O O Hf Hf O O Hf O O O O Hf Hf O O Po Ga O O O O Po O O Ga Po O O O Po O O Po O O Po O O", "tags": "10011100110111100111001010010100011010000001010000110001011001111111010121122121211112211111222221211221122211222122111111112222111221221211222211111111111111111111111", "positions_angstrom": [[1.624, 6.882, 9.885], [4.109, 6.675, 7.198], [1.584, 4.051, 7.721], [9.578, 1.021, 9.677], [5.149, 8.809, 11.758], [2.274, 5.462, 10.283], [2.352, 7.379, 5.445], [8.678, 5.124, 7.338], [4.749, 2.884, 9.14], [8.792, 3.534, 9.439], [1.629, 8.667, 6.165], [5.899, 8.085, 13.024], [4.77, 0.4, 10.151], [1.614, 8.425, 9.419], [8.835, 7.368, 11.744], [1.655, 8.47, 7.792], [7.398, 9.168, 8.254], [4.036, 9.786, 11.108], [9.414, 10.009, 10.231], [6.7, 2.81, 13.782], [3.836, 0.393, 6.023], [2.869, 3.189, 7.253], [0.207, 9.126, 9.843], [0.127, 3.354, 7.557], [9.548, 9.93, 16.56], [7.943, 5.652, 5.974], [7.91, 9.407, 5.154], [6.175, 6.549, 12.514], [6.96, 10.434, 7.334], [2.917, 9.11, 10.122], [5.672, 6.67, 7.618], [6.789, 10.482, 5.713], [5.194, 10.15, 5.473], [2.493, 1.584, 9.759], [8.12, 5.429, 16.558], [5.534, 3.272, 6.379], [10.174, 1.852, 14.992], [0.074, 8.82, 5.677], [6.182, 8.06, 8.314], [6.534, 6.389, 6.286], [7.602, 4.289, 5.102], [2.514, 9.981, 5.771], [3.943, 3.288, 6.024], [3.338, 0.08, 12.382], [9.007, 8.393, 5.88], [8.796, 8.698, 12.636], [3.984, 0.674, 7.628], [2.973, 6.073, 6.192], [8.116, 2.613, 7.005], [3.692, 1.853, 5.269], [9.451, 0.416, 15.301], [1.636, 4.333, 9.313], [9.042, 3.619, 7.853], [3.614, 4.779, 5.37], [7.008, 1.477, 5.069], [3.85, 5.358, 9.948], [8.846, 6.849, 5.327], [6.039, 4.264, 10.955], [0.851, 0.421, 12.09], [8.65, 8.45, 7.478], [5.913, 5.393, 8.586], [4.011, 1.413, 9.108], [9.056, 10.03, 11.794], [9.314, 2.391, 10.489], [8.074, 3.045, 13.004], [5.119, 4.402, 9.657], [7.344, 8.778, 13.37], [10.038, 8.662, 13.706], [7.038, 2.917, 5.839], [7.964, 9.493, 9.684], [1.665, 5.462, 6.943], [8.135, 2.278, 11.573], [1.824, 5.706, 23.865], [5.405, 2.248, 20.201], [3.965, 4.022, 19.681], [9.464, 7.447, 21.856], [6.744, 0.452, 22.051], [3.948, 2.325, 16.188], [9.509, 2.195, 23.81], [5.433, 9.083, 20.167], [1.819, 2.206, 23.87], [6.784, 9.048, 18.503], [4.097, 7.375, 19.642], [4.034, 7.096, 15.8], [6.614, 5.676, 17.963], [1.817, 9.208, 23.871], [8.216, 3.946, 23.438], [9.504, 7.654, 19.798], [2.702, 4.249, 17.954], [5.319, 3.997, 18.25], [2.721, 8.708, 15.796], [2.903, 7.076, 17.75], [9.464, 3.944, 21.852], [9.509, 9.192, 23.816], [6.744, 3.951, 22.048], [2.966, 7.457, 23.442], [1.494, 0.454, 22.054], [4.078, 0.345, 19.535], [4.214, 7.463, 21.855], [5.752, 0.402, 18.329], [10.744, 9.254, 20.31], [9.464, 0.443, 21.858], [6.744, 7.454, 22.05], [5.402, 5.774, 20.084], [6.571, 2.369, 18.492], [1.492, 7.456, 22.055], [5.628, 2.202, 22.337], [8.215, 7.447, 23.441], [7.822, 7.149, 18.816], [8.284, 9.453, 19.761], [2.964, 0.456, 23.445], [9.514, 5.691, 23.811], [10.88, 2.201, 22.339], [10.74, 5.962, 13.848], [7.068, 2.2, 23.865], [4.26, 9.208, 23.815], [10.698, 2.143, 20.26], [2.965, 9.081, 19.465], [9.404, 3.692, 19.814], [1.86, 8.938, 17.585], [1.363, 5.726, 18.484], [10.578, 4.081, 18.31], [8.364, 1.843, 19.245], [9.731, 0.415, 19.743], [4.215, 3.954, 21.852], [4.265, 5.706, 23.806], [4.262, 2.209, 23.814], [10.882, 5.7, 22.339], [10.973, 7.586, 18.467], [5.47, 5.57, 16.191], [10.377, 5.704, 20.178], [10.878, 9.203, 22.342], [8.213, 0.446, 23.442], [5.429, 7.565, 17.921], [7.071, 5.7, 23.862], [5.632, 5.703, 22.333], [3.068, 2.152, 19.297], [1.494, 3.951, 22.054], [5.072, 8.048, 14.391], [2.188, 7.976, 12.696], [2.969, 3.954, 23.44], [5.627, 9.204, 22.34], [7.066, 9.199, 23.868], [4.215, 0.46, 21.858], [5.41, 3.581, 15.291], [1.956, 6.21, 13.264], [10.462, 0.001, 17.82], [9.896, 2.718, 16.316], [2.848, 0.259, 17.73], [1.27, 1.626, 14.826], [1.709, 9.67, 13.612], [10.587, 8.688, 16.177], [2.773, 5.768, 20.002], [9.581, 4.398, 16.753], [2.248, 2.247, 17.224], [3.1, 5.885, 14.651], [7.705, 4.223, 18.965], [2.078, 5.079, 11.833], [7.529, 5.76, 11.25], [6.731, 2.73, 16.506], [8.089, 9.424, 16.988], [9.706, 6.969, 15.169], [10.84, 5.807, 16.482], [9.42, 2.571, 13.764], [1.932, 2.039, 11.685], [10.705, 2.901, 11.136], [8.295, 4.664, 12.736]]}, "run_times": ["melt and quench of 2 cells with the learned potential PET-MAD, 64 runs (167 atoms): 2,151 to 11,276 s each on 4 vCPUs (AMD EPYC, Intel Xeon).", "r²SCAN relaxation, 127 runs (167 atoms): 520 to 3,984 s each on 16 vCPUs (AMD EPYC, Intel Xeon).", "HSE06 single point, 4 runs (167 atoms): 663 to 1,108 s each on 16 vCPUs (AMD EPYC, Intel Xeon)."]}